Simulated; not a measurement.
{"material": "amorphous Zn₀.₈Tm₀.₂O₀.₉₄N₀.₁ on GaN", "family": "amorphous insulators on GaN and silicon carbide", "design": {"channel": "GaN", "host": "Zn", "guest": "Tm", "share": 0.2, "nitrogen": 0.1}, "what": "one cell of amorphous Zn₀.₈Tm₀.₂O₀.₉₄N₀.₁", "formula": "Tm13Zn52N7O61", "method": "Quenched from the melt with the learned potential PET-MAD, which also gave the vibrations, and relaxed with its cell in r²SCAN (our DFT code). The gap with vibrations is from one snapshot, so its difference from the gap at rest is noisy. A gap is at Γ. It passes over one filled level for every 20 anions, and up to as many empty ones that are spread over fewer than ten atoms. The optical permittivity is from r²SCAN in VASP.", "check_against_measurements": {"summary": "Barriers for holes were compared with 18 photoemission values from three groups, mostly of simple oxides on GaN. A change of insulator within one group's values was 0.63 eV off, against 1.03 eV for predicting no change, but among the metal oxides alone it was hardly better than predicting no change. Barriers for electrons failed the same check (1.6 eV off, no better than no change), and oxynitrides, the interface's own dipole and the other properties are unchecked.", "properties": {"barrier for holes": {"bar": "missed, with an error in a change of 0.63 eV, where 0.5 was allowed and predicting no change gives 1.03", "least_change_taken_as_resolved": "0.65 eV"}}, "failed": {"barrier for electrons": "an error in a change of 1.63 eV, against a bar of 0.50 and 1.60 for predicting no change"}}, "known_limit": "Against 12 measured cases on GaN and SiC, ten of this method's conduction edges were within about 0.8 eV, as often high as low. MgO's was about 3 eV too low, and that of an oxide of Al and Ti 1.5 eV too high. So a change in the barrier for electrons between insulators was no better than predicting none. Where our DFT code holds a lanthanide's 4f shell in the core, it uses pslibrary's PAW files with an added f projector. That projector was set by agreement with VASP, so a repeat in VASP isn't wholly independent.", "caveats": ["The learned potential treated Tm as Lu. DFT has Tm with its 4f shell in the core, so the edges leave out any 4f levels.", "By our own rule, a cell is partly crystallised if its cations' strongest Bragg peak is over half a perfect crystal's. Glassy ones have 0.15 to 0.4 of it, and some lie between.", "The hybrid's gaps of these glasses can miss those of real films by about 2 eV either way. Silica's is 9.9 eV against a measured 8.9 (Afanas'ev and Stesmans, 2000), and MgO's barriers on GaN are 2.3 eV for holes and 0.1 for electrons, against a measured 1.2 and 2.8 (Supardan and colleagues, 2019)."], "quench_ps": 15.6, "partly_crystallised": false, "density_g_cm3": 6.187, "optical_permittivity_zz": 4.22, "gap_ev": {"r2scan": 1.494, "hse06": 2.504, "dielectric_dependent_pbe0": 3.114, "dielectric_dependent_pbe0_with_vibrations": 2.961}, "cations": {"Tm": {"anions_around": 5.846, "median_bond_angstrom": 2.248}, "Zn": {"anions_around": 3.673, "median_bond_angstrom": 1.971}}, "largest_force_left_ev_angstrom": 0.032, "structure_from_learned_potential": {"lattice_angstrom": [[12.153, 0.0, 0.0], [0.0, 12.153, 0.0], [0.0, 0.0, 12.153]], "sites_fractional": [["Zn", 0.5835, 0.0633, 0.5315], ["O", 0.7278, 0.6372, 0.2061], ["Tm", 0.4341, 0.8575, 0.02], ["O", 0.2869, 0.8238, 0.8948], ["O", 0.5535, 0.6282, 0.5468], ["O", 0.6292, 0.4606, 0.1429], ["Zn", 0.0027, 0.2961, 0.1087], ["O", 0.9866, 0.7777, 0.3362], ["O", 0.3985, 0.4089, 0.1596], ["Tm", 0.5731, 0.3565, 0.6687], ["Zn", 0.9399, 0.7705, 0.7199], ["O", 0.9485, 0.3689, 0.7324], ["Zn", 0.8423, 0.8984, 0.8912], ["Zn", 0.8867, 0.106, 0.0359], ["Zn", 0.589, 0.1922, 0.9949], ["Zn", 0.9455, 0.6882, 0.945], ["Tm", 0.1328, 0.8659, 0.9561], ["Zn", 0.4249, 0.7462, 0.328], ["O", 0.5346, 0.3869, 0.4981], ["Zn", 0.1027, 0.6926, 0.4067], ["O", 0.5356, 0.1818, 0.6154], ["Zn", 0.6814, 0.3775, 0.4298], ["Tm", 0.7151, 0.6206, 0.6067], ["Tm", 0.8237, 0.4983, 0.1336], ["Tm", 0.0374, 0.5262, 0.7038], ["N", 0.3453, 0.873, 0.3363], ["O", 0.1222, 0.6935, 0.9978], ["Zn", 0.9517, 0.1277, 0.4408], ["Zn", 0.5876, 0.5851, 0.2408], ["O", 0.1514, 0.2622, 0.152], ["O", 0.1793, 0.772, 0.5232], ["Zn", 0.4578, 0.5357, 0.4606], ["O", 0.4231, 0.5096, 0.9185], ["O", 0.3803, 0.8339, 0.6201], ["O", 0.3347, 0.0051, 0.0522], ["N", 0.4533, 0.6005, 0.3111], ["N", 0.6551, 0.51, 0.7538], ["Zn", 0.5108, 0.7472, 0.6424], ["O", 0.9139, 0.6843, 0.1082], ["Zn", 0.0701, 0.515, 0.2452], ["Tm", 0.3151, 0.5694, 0.1862], ["Zn", 0.7092, 0.1221, 0.798], ["Zn", 0.736, 0.9165, 0.6579], ["Zn", 0.3826, 0.1447, 0.1127], ["O", 0.9908, 0.8282, 0.8573], ["Zn", 0.5154, 0.5617, 0.7986], ["Zn", 0.228, 0.8573, 0.2376], ["Zn", 0.6842, 0.0045, 0.1094], ["Zn", 0.3768, 0.8947, 0.7747], ["N", 0.7731, 0.7381, 0.9166], ["N", 0.331, 0.051, 0.764], ["O", 0.8828, 0.6289, 0.6954], ["O", 0.1811, 0.6111, 0.7621], ["O", 0.0039, 0.4616, 0.1101], ["O", 0.2844, 0.1273, 0.2503], ["O", 0.4814, 0.1037, 0.4108], ["Zn", 0.6434, 0.7939, 0.8504], ["Zn", 0.2992, 0.3727, 0.619], ["O", 0.1639, 0.6522, 0.2558], ["O", 0.1401, 0.3903, 0.6183], ["O", 0.2956, 0.2761, 0.4835], ["O", 0.846, 0.9388, 0.0529], ["Zn", 0.8382, 0.6983, 0.3062], ["N", 0.8071, 0.0029, 0.7714], ["Zn", 0.7487, 0.9592, 0.3692], ["O", 0.9875, 0.5401, 0.8783], ["Zn", 0.1738, 0.4749, 0.4758], ["Zn", 0.3019, 0.8831, 0.4923], ["Zn", 0.4034, 0.3441, 0.8852], ["O", 0.5256, 0.1883, 0.148], ["Zn", 0.0923, 0.9042, 0.5513], ["Zn", 0.5336, 0.345, 0.2094], ["N", 0.1123, 0.8927, 0.1456], ["O", 0.7341, 0.1478, 0.0509], ["Tm", 0.2921, 0.6398, 0.9135], ["O", 0.8618, 0.3232, 0.1925], ["O", 0.7832, 0.4414, 0.5293], ["O", 0.5973, 0.8767, 0.091], ["O", 0.1317, 0.0512, 0.9514], ["O", 0.4088, 0.6634, 0.7561], ["O", 0.916, 0.5109, 0.3148], ["O", 0.2359, 0.4995, 0.0355], ["O", 0.3713, 0.6999, 0.0782], ["Zn", 0.464, 0.1265, 0.7494], ["O", 0.0747, 0.1272, 0.7143], ["Zn", 0.6873, 0.3895, 0.8679], ["Zn", 0.9203, 0.3866, 0.8896], ["Zn", 0.0532, 0.1559, 0.8654], ["Zn", 0.446, 0.2467, 0.4856], ["O", 0.8149, 0.6892, 0.469], ["O", 0.6463, 0.2889, 0.3108], ["O", 0.9835, 0.0969, 0.1638], ["O", 0.198, 0.0109, 0.5186], ["O", 0.7877, 0.8505, 0.2592], ["Tm", 0.1537, 0.0791, 0.1248], ["Zn", 0.5158, 0.4661, 0.0351], ["O", 0.4109, 0.3485, 0.7271], ["Tm", 0.1995, 0.2649, 0.3361], ["O", 0.1882, 0.4385, 0.3214], ["O", 0.9604, 0.2402, 0.9572], ["Tm", 0.9448, 0.932, 0.2224], ["O", 0.3271, 0.2356, 0.9788], ["O", 0.0525, 0.5765, 0.5166], ["O", 0.9503, 0.8862, 0.6099], ["Tm", 0.2812, 0.6682, 0.6362], ["Zn", 0.9391, 0.3546, 0.3281], ["O", 0.5587, 0.3367, 0.9408], ["O", 0.7126, 0.0684, 0.2601], ["Zn", 0.2936, 0.0865, 0.911], ["O", 0.7953, 0.4604, 0.9597], ["O", 0.5689, 0.111, 0.8625], ["Zn", 0.7548, 0.2145, 0.2006], ["O", 0.0325, 0.2501, 0.3891], ["Zn", 0.0638, 0.7297, 0.1505], ["Zn", 0.09, 0.5298, 0.9955], ["Zn", 0.2659, 0.3491, 0.079], ["Zn", 0.2213, 0.0713, 0.6602], ["Zn", 0.3664, 0.0269, 0.3346], ["Zn", 0.0447, 0.2688, 0.637], ["O", 0.9061, 0.1884, 0.5806], ["Zn", 0.9241, 0.0596, 0.6818], ["Zn", 0.5751, 0.1369, 0.2925], ["Zn", 0.903, 0.5495, 0.472], ["O", 0.3156, 0.5257, 0.541], ["O", 0.7156, 0.2755, 0.7459], ["Zn", 0.8269, 0.3224, 0.6403], ["Tm", 0.7491, 0.7792, 0.0967], ["O", 0.5069, 0.8543, 0.8629], ["O", 0.6655, 0.7774, 0.685], ["O", 0.6869, 0.9569, 0.5128], ["Zn", 0.9021, 0.8286, 0.4667], ["O", 0.9154, 0.9878, 0.3941], ["Zn", 0.7731, 0.5928, 0.8426]]}, "structure_after_r2scan": {"lattice_angstrom": [[12.337, -0.073, 0.006], [-0.073, 12.016, 0.111], [0.006, 0.111, 12.077]], "sites_fractional": [["Zn", 0.5811, 0.0607, 0.532], ["O", 0.7301, 0.632, 0.2107], ["Tm", 0.4326, 0.8594, 0.0206], ["O", 0.289, 0.8238, 0.8933], ["O", 0.5544, 0.6306, 0.5444], ["O", 0.6277, 0.4584, 0.1429], ["Zn", 0.0021, 0.2909, 0.1132], ["O", 0.9859, 0.779, 0.3368], ["O", 0.3968, 0.4026, 0.1644], ["Tm", 0.5726, 0.3557, 0.6695], ["Zn", 0.9358, 0.7726, 0.7214], ["O", 0.9483, 0.3693, 0.7302], ["Zn", 0.8422, 0.8966, 0.8925], ["Zn", 0.8842, 0.1088, 0.0331], ["Zn", 0.5887, 0.1905, 0.9947], ["Zn", 0.9456, 0.6851, 0.9454], ["Tm", 0.1354, 0.8658, 0.9525], ["Zn", 0.4291, 0.747, 0.3265], ["O", 0.5342, 0.3864, 0.4966], ["Zn", 0.102, 0.6964, 0.4079], ["O", 0.5382, 0.1809, 0.615], ["Zn", 0.6787, 0.3778, 0.4301], ["Tm", 0.714, 0.6224, 0.6053], ["Tm", 0.8262, 0.4979, 0.1334], ["Tm", 0.0392, 0.5279, 0.7055], ["N", 0.3442, 0.8705, 0.3321], ["O", 0.123, 0.6929, 0.9989], ["Zn", 0.9486, 0.1297, 0.4409], ["Zn", 0.589, 0.5816, 0.2424], ["O", 0.1509, 0.2634, 0.1539], ["O", 0.1792, 0.7746, 0.5241], ["Zn", 0.4587, 0.5349, 0.4607], ["O", 0.4237, 0.5102, 0.9207], ["O", 0.3834, 0.8361, 0.616], ["O", 0.3317, 0.0066, 0.0512], ["N", 0.4549, 0.5994, 0.3091], ["N", 0.6538, 0.5113, 0.7557], ["Zn", 0.5125, 0.7501, 0.6395], ["O", 0.9118, 0.6814, 0.108], ["Zn", 0.0705, 0.5164, 0.2489], ["Tm", 0.3133, 0.5651, 0.1917], ["Zn", 0.7093, 0.1202, 0.7982], ["Zn", 0.7348, 0.9198, 0.6589], ["Zn", 0.3833, 0.1471, 0.1112], ["O", 0.9894, 0.8286, 0.8585], ["Zn", 0.5164, 0.5646, 0.7989], ["Zn", 0.2259, 0.849, 0.2354], ["Zn", 0.6839, 0.005, 0.1063], ["Zn", 0.3789, 0.8945, 0.7713], ["N", 0.7714, 0.7383, 0.9176], ["N", 0.3305, 0.0517, 0.7598], ["O", 0.8813, 0.6285, 0.6971], ["O", 0.1838, 0.6118, 0.7618], ["O", 0.0047, 0.4595, 0.1154], ["O", 0.2852, 0.1294, 0.2486], ["O", 0.479, 0.101, 0.4117], ["Zn", 0.6416, 0.794, 0.8516], ["Zn", 0.2994, 0.3698, 0.6191], ["O", 0.1641, 0.6571, 0.2578], ["O", 0.1426, 0.3908, 0.6216], ["O", 0.2968, 0.2726, 0.4852], ["O", 0.843, 0.9406, 0.0541], ["Zn", 0.8402, 0.6958, 0.3078], ["N", 0.8086, 0.0035, 0.7717], ["Zn", 0.7475, 0.9554, 0.3691], ["O", 0.9914, 0.5387, 0.8804], ["Zn", 0.1736, 0.4769, 0.478], ["Zn", 0.3024, 0.8848, 0.4891], ["Zn", 0.4039, 0.3452, 0.8846], ["O", 0.526, 0.1843, 0.1485], ["Zn", 0.0946, 0.9076, 0.5516], ["Zn", 0.5325, 0.3413, 0.2126], ["N", 0.1103, 0.8937, 0.1449], ["O", 0.7344, 0.1515, 0.0485], ["Tm", 0.2926, 0.6387, 0.914], ["O", 0.8609, 0.3223, 0.1964], ["O", 0.7791, 0.4431, 0.5293], ["O", 0.5971, 0.8758, 0.0913], ["O", 0.1339, 0.0534, 0.9476], ["O", 0.4092, 0.6641, 0.7555], ["O", 0.9195, 0.5117, 0.3185], ["O", 0.237, 0.4994, 0.0367], ["O", 0.3678, 0.7006, 0.0797], ["Zn", 0.4645, 0.1262, 0.7509], ["O", 0.0756, 0.1263, 0.7096], ["Zn", 0.6874, 0.389, 0.8708], ["Zn", 0.9194, 0.3866, 0.8885], ["Zn", 0.0531, 0.1568, 0.8615], ["Zn", 0.4454, 0.2445, 0.4865], ["O", 0.8178, 0.6911, 0.4711], ["O", 0.6464, 0.2852, 0.3134], ["O", 0.9853, 0.101, 0.1588], ["O", 0.1999, 0.0142, 0.5127], ["O", 0.7886, 0.8485, 0.2601], ["Tm", 0.1567, 0.0797, 0.1223], ["Zn", 0.5146, 0.4638, 0.0369], ["O", 0.411, 0.3449, 0.726], ["Tm", 0.2012, 0.2653, 0.336], ["O", 0.1919, 0.4425, 0.3223], ["O", 0.9631, 0.2401, 0.9555], ["Tm", 0.9436, 0.934, 0.2203], ["O", 0.3248, 0.2361, 0.9775], ["O", 0.0518, 0.5762, 0.5181], ["O", 0.954, 0.8901, 0.6095], ["Tm", 0.2843, 0.669, 0.6346], ["Zn", 0.9381, 0.3532, 0.3307], ["O", 0.5565, 0.3363, 0.9402], ["O", 0.7098, 0.0658, 0.2584], ["Zn", 0.2922, 0.0871, 0.9068], ["O", 0.7976, 0.4591, 0.9597], ["O", 0.5699, 0.1083, 0.8627], ["Zn", 0.7518, 0.2151, 0.2011], ["O", 0.0355, 0.2524, 0.3918], ["Zn", 0.0607, 0.7299, 0.1489], ["Zn", 0.0913, 0.5282, 0.0], ["Zn", 0.2655, 0.3474, 0.0785], ["Zn", 0.2251, 0.0785, 0.6527], ["Zn", 0.3654, 0.026, 0.3315], ["Zn", 0.0421, 0.2706, 0.6333], ["O", 0.9041, 0.191, 0.5794], ["Zn", 0.9263, 0.0587, 0.6812], ["Zn", 0.5752, 0.1315, 0.2943], ["Zn", 0.9032, 0.5498, 0.4756], ["O", 0.3162, 0.5254, 0.5395], ["O", 0.7148, 0.2762, 0.7475], ["Zn", 0.8253, 0.3228, 0.6417], ["Tm", 0.7465, 0.7776, 0.0993], ["O", 0.5071, 0.8551, 0.8627], ["O", 0.664, 0.7788, 0.6851], ["O", 0.6844, 0.9566, 0.512], ["Zn", 0.9044, 0.8318, 0.4669], ["O", 0.9121, 0.9904, 0.3917], ["Zn", 0.7696, 0.5947, 0.8425]]}, "run_times": ["r²SCAN and HSE06 on the channel's crystal in our DFT code (4 atoms): 11 s on 16 vCPUs (Intel Xeon).", "melt, quench and vibrations of the glass with PET-MAD, 6 runs (133 atoms): 1,304 to 1,911 s each on 4 vCPUs (Intel Xeon).", "r²SCAN relaxation of the glass in our DFT code, 6 runs (133 atoms): 238 to 992 s each on 16 vCPUs (AMD EPYC, Intel Xeon).", "levels of the glass in our DFT code, once with HSE06 and twice with dielectric-dependent PBE0, 6 runs (133 atoms): 801 to 1,155 s each on 16 vCPUs (Intel Xeon).", "melt and quench of the insulator on the channel with PET-MAD, 10 runs (310 atoms): 680 to 1,289 s each on 16 vCPUs (AMD EPYC, Intel Xeon).", "r²SCAN relaxation of the stack in our DFT code, 10 runs (400 atoms): 416 to 862 s each on 16 vCPUs (AMD EPYC, Intel Xeon)."]}